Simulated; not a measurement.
{"formula": "HgIF", "space_group": "P2_1/m", "property": "orbital make-up of the electronic states", "method": {"name": "r²SCAN+rVV10, with Löwdin's projections of the states", "program": "our DFT code", "known_error": "In our tests on 61 crystals, our DFT code and VASP agreed within 0.05 eV on a centre and 1 point on a share nine times in ten, but another choice of orbitals often changes a share by 10 to 60% of itself, and typically moves a centre by 0.1 eV, or by 0.3 for an early metal's d and 0.7 for a metal's p."}, "notes": ["Our DFT code projects the states on free atoms' orbitals, made orthogonal by Löwdin's method, and our own script averages over energy, so counts and shares are approximate.", "A shell's centre is the mean energy of the middle 80% of its filled states, over all its element's atoms, and its marks are the means around their 10% and 90% points. Its count includes its share of the bonds, so a formally empty shell has one too.", "What a shell has below the lowest energy that is counted, as in the 2s bands of N, O and F, is left out, so its count can be short.", "Energies are from the valence-band top, and states are counted down to −12 eV, or −17 for Hg 5d. A shell may have gaps between its marks, so its centre is a mean and needn't be a level. Weight in a distant band can pull a mark far out, and the centre too.", "The shares of the highest filled and the lowest empty state are means over any states that are degenerate with them. Those within 0.3 eV can differ, since a flatter band nearby can outweigh that state.", "These states are calculated without spin–orbit coupling, which would split Hg 5d and I 5p.", "The remaining notes are on the crystal's structure and ground state.", "The gap of a halide in r²SCAN+rVV10 is typically 25 to 35% too narrow, by our tests.", "With spin–orbit coupling a gap in r²SCAN+rVV10 is usually too narrow, so it needn't be nearer the real one than the gap without."], "caution": "Some of these results are doubtful; see the notes after them.", "values": {"filled_shells": {"Hg 5d": {"electrons_per_atom": 9.9, "centre_eV": -5.79, "lower_mark_eV": -6.6, "upper_mark_eV": -3.9}, "I 5p": {"electrons_per_atom": 5.4, "centre_eV": -1.59, "lower_mark_eV": -4.4, "upper_mark_eV": -0.3}, "F 2p": {"electrons_per_atom": 5.7, "centre_eV": -3.85, "lower_mark_eV": -6.4, "upper_mark_eV": -2.2}}, "shares_within_0.3_eV_of_the_valence_band_top_percent": {"I 5p": 90, "Hg 5d": 6, "F 2p": 3, "the rest": 1}, "shares_within_0.3_eV_of_the_conduction_band_bottom_percent": {"I 5p": 34, "F 2p": 2, "Hg 5d": 1, "the rest": 63}, "shares_of_the_highest_filled_state_percent": {"I 5p": 85, "Hg 5d": 10, "F 2p": 5, "the rest": 1}, "shares_of_the_lowest_empty_state_percent": {"I 5p": 31, "Hg 5d": 1, "F 2p": 1, "the rest": 67}}, "structure": {"cell": {"a": 4.113, "b": 4.132, "c": 9.128, "beta": 99.05}, "sites": [["Hg", "2e", 0.1874, 0.25, 0.3513], ["I", "2e", 0.6669, 0.25, 0.8362], ["F", "2e", 0.7628, 0.25, 0.4773]], "relaxed_in": "r²SCAN+rVV10", "starting_structure": "a calculated one from the Alexandria database"}, "ground_state": {"method": "r²SCAN+rVV10", "program": "our DFT code", "energy_above_hull_meV_per_atom": 16, "magnetic_order": "none"}, "notes_on_the_results": {"notes": ["The rest of the states lies in shells that aren't named, such as most elements' outer s, or in no orbital, as between the atoms. At the conduction-band bottom it is so large that the named shells are a poor description. Most metals' empty p shells aren't projected on, so their neighbours' counts and shares take in part of that weight.", "The remaining notes are on the crystal's structure and ground state.", "The crystal's relaxation began in space group P-1 with 6 atoms in the primitive cell, and ended within 0.03 Å of the higher symmetry of space group P2_1/m."]}, "run_times": {"this_property": ["Our DFT code, r²SCAN+rVV10 single point with density of states (6 atoms, 108 k-points, 1,176-point k-mesh for the density of states): 33 s on 16 vCPUs (Intel Xeon)."]}}